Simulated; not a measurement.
{"material": "amorphous SiO₂/largely crystalline HfO₂ with an oxide layer of 75% Ge and 25% Mg", "family": "dipole layers between amorphous silica and largely crystalline hafnia", "design": {"dopant": "Mg", "codopant": "Ge", "share": 75}, "added_cations_1e14_per_cm2": {"Ge": 5.44, "Mg": 1.81}, "method": "Learned potentials made this structure. NEP89 quenched the two films, and PET-MAD relaxed them, and then, with every mass set to 25 u, melted the middle of the stack at 5000 K, held it at 3200 K for 4.5 ps, cooled it to 1400 K in 9 ps and then to 100 K, and relaxed it. r²SCAN at 500 eV (PAW, Γ point, dipole correction) then relaxed it for up to 12 steps, towards 0.12 eV/Å. Atoms tagged 0 stayed where the potentials put them, and those tagged 2 moved as one body. The undoped stacks' and crystalline oxides' values were calculated beforehand in the DFT code, with the same PAW files. A threshold shift is the vacuum step of a blank, which is the same stack with a layer of HfO₂, less this stack's.", "check_against_measurements": "This method missed its check: for six elements, differences between mean shifts were 0.32 V off, where 0.25 was allowed and predicting no change gives 0.44. That supports a large change's direction, and not its size. The other quantities are unchecked. No measured shift was compared for Ge.", "limits": "There is no silicon channel, gate metal or fixed charge, and the layer was put at the interface by hand. The potentials have no explicit long-range electrostatics. PET-MAD's energies favour large dipoles more than r²SCAN's do, so it probably exaggerates differences between layers. The slab's free faces can set its gap. The melt's height is fixed by an assumed volume for each oxide, which the added thickness mostly repeats.", "note": "This is one small glass. Its step scatters from glass to glass by 0.6 to 1.2 V, depending on the layer, so only the mean of many is a prediction. A state's shares are as the DFT code divides it among the atoms, and another division would give other shares.", "zero_of_the_shifts": "The blank only adds HfO₂ to HfO₂, which should shift nothing, yet its vacuum step lies 0.26 ± 0.05 V from that of the stack with no layer, for an unknown cause. So the zero of these shifts is unsure by about that much, and those from the blank were mostly more negative than the measured ones. This layer's mean shift is negative from the blank and positive from the stack with no layer, so the calculation doesn't show which way it moves a threshold.", "threshold_shift_of_all_cells_V": {"mean": -0.193, "standard_error": 0.07, "cells": 127, "mean_from_the_stack_with_no_layer": 0.063}, "r2SCAN": {"vacuum_step_hafnia_less_silica_eV": -1.692, "slab_gap_eV": 4.043, "highest_filled_state_shares": {"O": 0.95, "Si": 0.0, "Hf": 0.03, "Ge": 0.01, "Mg": 0.0}, "lowest_empty_state_shares": {"O": 0.41, "Si": 0.0, "Hf": 0.58, "Ge": 0.0, "Mg": 0.0}, "threshold_shift_V": 0.073, "largest_force_left_eV_per_angstrom": 0.267, "dopants": {"Ge": {"effective_coordination_number": 4.15, "oxygen_bond_angstrom": 1.774, "share_of_its_oxygens_on_Si": 0.42, "share_of_its_oxygens_on_Hf": 0.5}, "Mg": {"effective_coordination_number": 5.25, "oxygen_bond_angstrom": 2.079, "share_of_its_oxygens_on_Si": 0.0, "share_of_its_oxygens_on_Hf": 0.9}}, "Si_O_Si_bridges": 41, "oxygens_on_one_Si": 14, "O_O_bonds": 0}, "structure_from_the_learned_potentials": {"cell_angstrom": [10.5, 10.5, 29.0], "elements": "O O O O O O Si Si O Si Si O Si Si O O O Si O O O O O Si O Si O O O O O O Si O O Si Si Si O Si O O O O Si O O O Si O O Si Si Si O Si O O O Si O Si O O O Si O O O Si O O O Hf O Hf O O Hf O O O O O Hf Hf O O O O O O Hf O Hf O O O O Hf O O O O O O Hf Hf Hf Hf O O Hf O O O Hf Hf O O O Hf O O O Hf Hf Hf O Hf O O O Hf Hf O O Hf O O O O O Hf O O Ge O O O O Mg Ge O O O O O Ge O Ge O Mg O Ge Ge", "tags": "0100101101011100000011111000011001011101100101010000111000100011111111112112211222121222121121121111222111121211222221222121222221211211121121111111111111111111111111", "positions_angstrom": [[6.141, 8.973, 7.41], [8.306, 3.479, 10.813], [9.391, 1.949, 9.17], [10.166, 5.298, 6.364], [0.92, 7.736, 9.949], [6.963, 2.756, 8.523], [8.38, 3.197, 9.244], [0.423, 1.177, 13.807], [1.742, 6.793, 5.592], [4.304, 9.248, 10.786], [8.683, 5.002, 6.971], [8.847, 0.251, 11.165], [7.012, 3.254, 11.73], [4.28, 9.318, 14.783], [5.403, 3.307, 6.565], [3.148, 7.397, 7.769], [1.824, 9.548, 8.094], [3.17, 6.574, 6.364], [3.683, 3.306, 8.543], [4.172, 9.455, 9.16], [5.772, 8.767, 11.324], [3.677, 8.594, 16.152], [5.954, 6.054, 11.066], [2.88, 3.612, 9.995], [3.189, 8.142, 11.201], [0.199, 6.823, 6.115], [8.494, 9.266, 6.686], [4.538, 7.1, 5.636], [6.724, 8.22, 5.115], [4.298, 2.35, 13.313], [0.328, 4.527, 16.532], [7.877, 6.436, 6.749], [0.592, 8.653, 8.68], [1.39, 3.994, 10.621], [10.077, 9.801, 9.164], [9.04, 0.412, 9.6], [1.65, 7.693, 11.373], [6.414, 8.566, 12.817], [7.638, 0.006, 8.925], [6.24, 5.757, 12.664], [7.462, 9.768, 13.139], [3.407, 5.007, 6.616], [8.854, 4.558, 8.544], [3.177, 2.2, 10.66], [5.357, 8.448, 6.054], [7.116, 4.4, 12.877], [4.016, 9.436, 6.396], [3.127, 5.955, 16.408], [8.147, 7.855, 5.904], [7.968, 3.675, 6.285], [6.979, 1.038, 6.577], [7.304, 10.127, 7.398], [2.518, 7.421, 16.36], [5.235, 5.009, 10.09], [7.091, 7.088, 13.005], [4.506, 4.257, 7.532], [0.11, 7.644, 7.517], [5.345, 5.358, 8.445], [4.866, 5.395, 13.495], [3.329, 9.028, 7.844], [9.567, 7.525, 5.137], [6.842, 2.643, 6.913], [5.756, 3.568, 10.73], [9.369, 1.253, 13.391], [4.1, 0.067, 11.685], [8.141, 0.619, 12.547], [3.656, 4.975, 10.441], [2.839, 1.051, 16.041], [2.369, 4.144, 13.205], [1.248, 4.673, 12.133], [0.827, 8.64, 12.425], [1.536, 1.195, 12.632], [10.374, 3.671, 23.883], [3.427, 9.419, 18.537], [10.256, 1.125, 16.947], [10.372, 10.362, 22.358], [5.123, 9.244, 22.07], [6.944, 5.485, 20.13], [5.301, 7.072, 19.82], [5.122, 6.522, 21.871], [5.123, 3.992, 22.061], [6.871, 3.672, 23.88], [7.069, 8.031, 20.142], [8.622, 9.247, 22.065], [5.022, 1.625, 19.768], [6.872, 5.11, 22.351], [10.375, 6.478, 23.823], [10.37, 1.228, 23.834], [6.816, 1.547, 16.461], [1.622, 9.242, 22.066], [8.513, 2.988, 18.163], [1.864, 5.256, 18.789], [1.622, 7.77, 23.454], [3.463, 0.05, 20.26], [3.408, 4.427, 17.652], [8.623, 3.997, 22.069], [4.021, 3.572, 15.675], [1.691, 0.09, 18.375], [6.591, 5.44, 16.896], [4.844, 1.621, 16.313], [5.13, 1.271, 21.874], [8.622, 6.524, 21.868], [3.37, 8.918, 23.885], [6.818, 0.235, 20.222], [1.966, 7.91, 17.825], [10.27, 0.262, 20.255], [6.68, 4.243, 18.536], [1.622, 2.523, 23.459], [0.013, 4.255, 18.48], [5.122, 7.771, 23.457], [3.316, 2.666, 19.985], [0.768, 2.412, 14.845], [10.375, 5.108, 22.351], [3.373, 6.475, 23.827], [1.627, 6.519, 21.869], [10.371, 8.919, 23.882], [3.372, 10.356, 22.357], [8.655, 6.919, 19.744], [6.872, 6.478, 23.826], [6.873, 8.92, 23.883], [8.624, 1.276, 21.874], [1.641, 1.546, 19.78], [1.624, 3.99, 22.065], [8.094, 7.868, 17.695], [3.374, 3.669, 23.882], [3.374, 5.108, 22.352], [8.622, 7.774, 23.453], [5.124, 2.524, 23.456], [3.375, 1.227, 23.826], [8.51, 1.515, 19.818], [1.619, 1.27, 21.876], [3.31, 7.786, 20.018], [5.12, 0.104, 15.103], [6.873, 10.362, 22.358], [9.83, 4.359, 14.866], [10.463, 2.728, 19.798], [0.476, 10.274, 14.664], [8.623, 2.524, 23.46], [6.751, 2.738, 19.969], [4.698, 5.386, 18.885], [6.877, 1.229, 23.834], [5.045, 3.066, 17.972], [1.79, 2.854, 17.821], [1.46, 6.976, 19.734], [8.674, 2.949, 15.445], [10.311, 8.085, 19.459], [8.045, 6.387, 16.756], [4.692, 0.516, 18.053], [10.371, 4.406, 12.913], [7.006, 1.767, 12.349], [2.99, 9.553, 13.848], [6.963, 9.416, 18.623], [1.385, 8.94, 14.036], [5.262, 8.371, 13.941], [8.856, 6.085, 15.281], [10.338, 5.55, 20.223], [5.217, 8.471, 18.418], [8.408, 0.291, 18.17], [8.508, 1.779, 16.78], [8.827, 5.503, 18.209], [1.342, 1.763, 16.454], [1.412, 7.601, 15.166], [10.295, 9.891, 18.429], [1.549, 6.242, 11.995], [3.234, 1.461, 12.209], [3.916, 3.977, 13.951]]}, "structure_after_r2SCAN": {"cell_angstrom": [10.5, 10.5, 29.0], "elements": "O O O O O O Si Si O Si Si O Si Si O O O Si O O O O O Si O Si O O O O O O Si O O Si Si Si O Si O O O O Si O O O Si O O Si Si Si O Si O O O Si O Si O O O Si O O O Si O O O Hf O Hf O O Hf O O O O O Hf Hf O O O O O O Hf O Hf O O O O Hf O O O O O O Hf Hf Hf Hf O O Hf O O O Hf Hf O O O Hf O O O Hf Hf Hf O Hf O O O Hf Hf O O Hf O O O O O Hf O O Ge O O O O Mg Ge O O O O O Ge O Ge O Mg O Ge Ge", "tags": "0100101101011100000011111000011001011101100101010000111000100011111111112112211222121222121121121111222111121211222221222121222221211211121121111111111111111111111111", "positions_angstrom": [[6.141, 8.973, 7.41], [8.304, 3.511, 10.814], [9.391, 1.949, 9.17], [10.166, 5.298, 6.364], [0.991, 7.742, 9.927], [6.963, 2.756, 8.523], [8.379, 3.197, 9.248], [0.344, 1.365, 13.839], [1.742, 6.793, 5.592], [4.308, 9.335, 10.781], [8.683, 5.002, 6.971], [8.822, 0.335, 11.188], [7.003, 3.378, 11.737], [4.215, 9.537, 14.763], [5.403, 3.307, 6.565], [3.148, 7.397, 7.769], [1.824, 9.548, 8.094], [3.17, 6.574, 6.364], [3.683, 3.306, 8.543], [4.172, 9.455, 9.16], [5.823, 8.966, 11.267], [3.589, 8.659, 15.973], [5.874, 6.187, 11.05], [2.862, 3.688, 9.988], [3.275, 8.164, 11.231], [0.199, 6.823, 6.115], [8.494, 9.266, 6.686], [4.538, 7.1, 5.636], [6.724, 8.22, 5.115], [4.145, 2.345, 13.52], [0.079, 5.186, 16.46], [7.877, 6.436, 6.749], [0.592, 8.653, 8.68], [1.339, 4.1, 10.534], [10.077, 9.801, 9.164], [9.036, 0.414, 9.613], [1.722, 7.759, 11.351], [6.38, 8.744, 12.782], [7.638, 0.006, 8.925], [6.144, 5.882, 12.645], [7.452, 9.907, 13.172], [3.407, 5.007, 6.616], [8.854, 4.558, 8.544], [3.215, 2.377, 10.798], [5.357, 8.448, 6.054], [7.103, 4.572, 12.84], [4.016, 9.436, 6.396], [2.811, 6.171, 16.464], [8.147, 7.855, 5.904], [7.968, 3.675, 6.285], [6.979, 1.038, 6.577], [7.304, 10.127, 7.398], [2.334, 7.669, 16.279], [5.206, 5.1, 10.084], [6.952, 7.231, 13.016], [4.506, 4.257, 7.532], [0.11, 7.644, 7.517], [5.345, 5.358, 8.445], [4.778, 5.438, 13.455], [3.329, 9.028, 7.844], [9.567, 7.525, 5.137], [6.842, 2.643, 6.913], [5.749, 3.689, 10.743], [9.29, 1.484, 13.41], [3.982, 0.154, 11.635], [8.112, 0.766, 12.558], [3.62, 5.074, 10.376], [2.724, 1.049, 16.456], [2.312, 4.11, 13.021], [1.187, 4.781, 12.049], [0.911, 8.799, 12.315], [1.389, 1.341, 12.587], [9.989, 4.417, 23.757], [3.11, 10.108, 18.294], [9.862, 1.398, 16.766], [9.988, 11.107, 22.231], [4.738, 9.989, 21.944], [6.601, 6.188, 20.008], [4.913, 7.682, 19.661], [4.737, 7.267, 21.745], [4.738, 4.737, 21.935], [6.486, 4.418, 23.754], [6.662, 8.718, 19.946], [8.238, 9.992, 21.938], [4.766, 2.283, 19.647], [6.488, 5.856, 22.225], [9.99, 7.223, 23.696], [9.986, 1.974, 23.708], [6.616, 2.182, 16.106], [1.237, 9.987, 21.94], [8.224, 3.574, 17.981], [1.532, 5.749, 18.812], [1.237, 8.515, 23.328], [3.059, 0.766, 20.05], [3.057, 4.695, 17.758], [8.239, 4.742, 21.942], [3.689, 3.784, 15.656], [1.181, 0.638, 18.272], [6.231, 6.116, 16.786], [4.692, 1.956, 16.175], [4.745, 2.016, 21.747], [8.238, 7.27, 21.742], [2.985, 9.663, 23.759], [6.445, 0.936, 20.15], [1.725, 8.395, 17.627], [9.876, 0.92, 20.126], [6.339, 4.917, 18.419], [1.238, 3.268, 23.333], [-0.365, 4.888, 18.372], [4.737, 8.516, 23.331], [2.974, 3.357, 19.654], [0.863, 2.477, 14.911], [9.99, 5.854, 22.225], [2.988, 7.221, 23.7], [1.242, 7.264, 21.742], [9.986, 9.664, 23.755], [2.988, 11.101, 22.23], [8.276, 7.604, 19.598], [6.487, 7.224, 23.699], [6.488, 9.665, 23.757], [8.239, 2.022, 21.747], [1.257, 2.165, 19.652], [1.24, 4.735, 21.938], [7.785, 8.51, 17.544], [2.989, 4.415, 23.756], [2.989, 5.853, 22.226], [8.237, 8.52, 23.327], [4.739, 3.27, 23.329], [2.99, 1.973, 23.7], [8.169, 2.2, 19.692], [1.234, 2.015, 21.75], [2.939, 8.459, 19.88], [5.064, 0.236, 15.312], [6.488, 11.108, 22.232], [9.64, 4.978, 14.779], [10.101, 3.383, 19.721], [0.345, 10.406, 14.612], [8.238, 3.269, 23.334], [6.466, 3.453, 19.89], [4.384, 5.873, 18.848], [6.492, 1.975, 23.708], [4.855, 3.55, 17.852], [1.352, 3.234, 17.693], [1.136, 7.588, 19.552], [8.677, 3.453, 15.324], [9.982, 8.707, 19.304], [7.71, 7.018, 16.624], [4.733, 1.001, 18.043], [10.32, 4.661, 12.884], [6.948, 1.89, 12.36], [2.912, 9.986, 13.899], [6.448, 10.13, 18.459], [1.356, 9.177, 13.939], [5.139, 8.658, 13.806], [8.553, 6.622, 15.182], [9.943, 6.224, 20.092], [4.79, 9.002, 18.218], [7.942, 0.958, 18.087], [8.268, 2.314, 16.627], [8.448, 6.115, 18.092], [1.116, 1.824, 16.577], [1.319, 7.788, 14.994], [9.771, 10.454, 18.314], [1.6, 6.33, 12.013], [3.126, 1.511, 12.284], [3.759, 4.073, 13.928]]}, "run_times": ["melt and quench of 2 cells with the learned potential PET-MAD, 64 runs (166 atoms): 1,960 to 6,501 s each on 4 vCPUs (AMD EPYC, Intel Xeon).", "r²SCAN relaxation, 128 runs (166 atoms): 92 to 930 s each on 16 vCPUs (AMD EPYC, Intel Xeon).", "HSE06 single point, 4 runs (166 atoms): 463 to 975 s each on 16 vCPUs (AMD EPYC, Intel Xeon)."]}